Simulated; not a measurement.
{"material": "perovskite CaTiO₃ with 2 Bi for Ca and 1 Ca vacancy in 8 formula units, in the lowest arrangement found, stress-free", "wanted": "its permittivity, soft modes and gap, as a capacitor's dielectric", "series": ["perovskite ATiO₃ with 2 Bi for A and 1 A vacancy in 8 formula units, in the lowest arrangement found, stress-free: A changes", "perovskite CaTiO₃ with 2 M for Ca and 1 Ca vacancy in 8 formula units, in the lowest arrangement found, stress-free: M changes"], "method": "Plane-wave PAW DFT in VASP 6.6.1 (a patched build, r10), at 0 K and without spin, in a neutral periodic cell, Ca₅Bi₂Ti₈O₂₄. It has a cutoff of 600 eV, mostly the GW potentials, a correction for Pulay stress, and 8 k-points, moved a quarter of a step off Γ. The learned potential PET-MAD relaxed all 6 distinct arrangements of the added and missing atoms. It then searched for distortions from 190 shaken starts, and PBEsol relaxed its lowest 6 minima and went on from the lowest. The arrangements had two searches, of which the second and longer favoured symmetric ones, and replaced the first only if PBEsol put it 3 meV per formula unit lower. As the cell repeats, its added Bi atoms form endless rows of sites under 4 Å apart. Each functional relaxed the atoms and the lattice itself, and went on downhill wherever a vibration at Γ was unstable, alone or with a strain, whose stiffness was taken from the learned potential. So only distortions with this cell's period were tried. Force constants are by central differences: along all 114 directions in PBEsol, and along the soft and polar ones (20 in r²SCAN+rVV10 and 20 in the LDA) in the others, with PBEsol's between the rest. Optical permittivities and Born charges are by perturbation theory, which VASP doesn't have for meta-GGAs. So each permittivity that is labelled r²SCAN+rVV10 has that functional's structure and forces, but PBEsol's optical part and Born charges on that structure. For fields of 1 MV/cm, the atoms are relaxed at fixed strain under the field's forces on their zero-field Born charges, with the symmetry that the field leaves. Gaps are on a finer mesh through Γ. A hybrid's is for the r²SCAN+rVV10 structure, as PBEsol's gap there plus the hybrid's change from it on a coarse mesh. The dielectric-dependent hybrid is PBE0 with its share of exact exchange set to 1 over PBEsol's mean optical permittivity there.", "definitions": "Permittivities are relative and at fixed strain, for one domain with classical ions at 0 K, and have no part from moving walls, hopping defects or carriers. a, b and c are the conventional axes of the ideal perovskite structure, as this cell deforms them. Where it shears them, values along a, b and c are along the three perpendicular directions that lie nearest to them. A mean is a third of the trace. A numerical range is for every force constant being 0.1 eV/Å² stiffer or softer, and a permittivity is given as over a value where a direction that carries a dipole is too flat to resolve. The permittivity between two fields is the change in electric displacement over the change in field, each applied to the relaxed cell. An axis's soft mode is the lowest transverse vibration that gives at least a tenth of the ions' permittivity along it, or else the one that gives most. Where several give about a tenth, a slight change in the forces can change which that is. A negative frequency is an imaginary one. A polar distortion is one that allows a polarisation which the ions on their ideal sites wouldn't, and may be only a dopant's off-centring. Shifts are from the nearest ideal sites, less the anions' mean shift. Their polarisation has no part from the electrons, and includes that of the atoms that move around a dopant or vacancy, which isn't ferroelectricity. Space groups hold within 0.012 Å, and coordinations are Hoppe's effective ones. A cell's framework is the bonds of the cations on Ti's sites, up to 1.3 times each one's mean length. The cell counts as its phase while it keeps most of the ideal framework's bonds, gains few others, and keeps roughly its shape, so it may be tilted, distorted, or rebuilt around a dopant.", "known_errors": ["Against measurements, where the first method is judged by marks that were set beforehand. In these checks alone, a cell with any polar distortion counts as having a 1/ε of 0, since none of the measured crystals is ferroelectric.", "1/ε of titanates and KTaO₃ at room temperature, in r²SCAN+rVV10, PBEsol and the LDA: 5 values are off by a mean 46%, 61% and 32%, or with signs −43%, −61% and −12% (mark 20%). That misses. Scored again afterwards, with each polar cell's own permittivity: 5 values are off by a mean 36%, 42% and 32%, or with signs −33%, −41% and −12%.", "1/ε of rutile, titanates and BaZrO₃ under 50 K, in r²SCAN+rVV10, PBEsol and the LDA: 6 values are off by a mean 32%, 49% and 31%, or with signs −27%, −49% and −2.7% (mark 20%). That misses.", "1/ε between undoped oxides or their axes, in r²SCAN+rVV10, PBEsol and the LDA: 20 changes are off by 23%, 24% and 26% of their mean size (mark 50%); the sign is right in 20, 20 and 20 of 20 (mark 80%). That passes. Scored again afterwards, with each polar cell's own permittivity: 20 changes are off by 24%, 26% and 26% of their mean size; the sign is right in 20, 19 and 20 of 20.", "1/ε with doping or alloying, in rutile, perovskites and MgO, where Al in rutile has only a sign, in r²SCAN+rVV10, PBEsol and the LDA: 7 changes are off by 132%, 122% and 136% of their mean size (mark 50%); the sign is right in 8, 5 and 7 of 10 (mark 80%). That misses. Scored again afterwards, with each polar cell's own permittivity: 7 changes are off by 62%, 72% and 63% of their mean size; the sign is right in 8, 6 and 7 of 10.", "Whether a crystal, alloy or strained film is ferroelectric when cold, in r²SCAN+rVV10, PBEsol and the LDA: it's right in 17, 15 and 17 of 19 (mark 80%). That passes.", "SrTiO₃'s permittivity between ±1 MV/cm at room temperature, from a fit that is probably extrapolated, and which of two directions in rutile a field lowers more, in r²SCAN+rVV10, PBEsol and the LDA: 1 value is off by 39%, 54% and 17%, or with signs 39%, 54% and 17% (mark 30%); the sign is right in 1, 1 and 1 of 1 (mark 100%). That misses.", "Undoped oxides' soft modes at room temperature, in r²SCAN+rVV10, PBEsol and the LDA: 11 values are off by a mean 17%, 27% and 15%, or with signs −14%, −27% and −9% (mark 15%). That misses.", "Undoped oxides' lattice constants at room temperature, in r²SCAN+rVV10, PBEsol and the LDA: 12 values are off by a mean 0.2%, 0.3% and 1.2%, or with signs −0.2%, −0.3% and −1.2% (mark 0.5%). That passes.", "Undoped oxides' optical permittivity, which for the first method is PBEsol's on its structure, in r²SCAN+rVV10, PBEsol and the LDA: 7 values are off by a mean 15%, 16% and 15%, or with signs 15%, 16% and 15% (mark 10%). That misses.", "Undoped oxides' gaps, mostly optical ones, in HSE06, the dielectric-dependent hybrid, r²SCAN+rVV10, PBEsol and the LDA: 18 values are off by a mean 8%, 6%, 29%, 42% and 40%, or with signs −2.6%, 3.0%, −29%, −42% and −40% (mark 10%); 11 changes are off by 38%, 20%, 38%, 48% and 43% of their mean size (mark 50%); the sign is right in 10, 11, 10, 9 and 10 of 11 (mark 80%). That passes.", "Undoped CaTiO₃'s permittivity in r²SCAN+rVV10 is about 290 to 590 along its axes, against a measured 170 at room temperature (quoted by Železný and others).", "A ferroelectric cell's permittivity is that of one frozen domain. So a dopant or strain that makes it more polar can lower it here, and yet raise it at room temperature, by bringing the Curie point nearer. No such permittivity has a check against measurements.", "A finer k-mesh moved a soft mode's force constant by up to 0.1 eV/Å² in rutile, anatase and SrTiO₃, which is about 3% of a permittivity of 100, and 30% of one of 1,000. Equivalent axes can differ by as much. Four cases were repeated whole on finer meshes, which moved their gaps by under 1%.", "In the first 63 repeats in Quantum ESPRESSO, with other potentials, PBEsol's 1/ε differed by a median 3%. Soft crystals differed more: KTaO₃'s permittivity was about 330 here and 2,500 there, and BaO's 109 and 75.", "A doped cell is one arrangement, and not an average over them. So the arrangement, and the cell's shape, can decide the sign of a change, and of a trend with the share.", "The learned potential slightly favours polar forms. Of the first 135 cells that were searched again from another seed, two ended lower, by 1 and 4 meV per formula unit. "], "doubts": ["Some of these results are doubtful; see the notes after them."], "static_permittivity_along_a_b_c": {"r²SCAN+rVV10": [197, 117, 202], "PBEsol": [276, 106, 223], "LDA": [151, 115, 140]}, "mean_static_permittivity": {"r²SCAN+rVV10": 172, "PBEsol": 202, "LDA": 135}, "principal_static_permittivities": {"r²SCAN+rVV10": [112, 202, 202], "PBEsol": [102, 223, 280], "LDA": [114, 140, 152]}, "optical_permittivity_along_a_b_c": {"PBEsol on the r²SCAN+rVV10 structure": [6.53, 6.67, 6.71], "PBEsol": [6.51, 6.65, 6.72], "LDA": [6.61, 6.83, 6.79]}, "along a (the most polarisable axis in PBEsol)": {"static_permittivity's_numerical_range": {"r²SCAN+rVV10": [180, 218], "PBEsol": [241, 326], "LDA": [141, 162]}, "permittivity_between_fields_of_±1_MV_per_cm": {"r²SCAN+rVV10": 143, "PBEsol": 154, "LDA": 121}, "polarisation_gained_in_each_field_uC_per_cm2": {"r²SCAN+rVV10": [11.65, 13.52], "PBEsol": [12.45, 14.69], "LDA": [10.67, 10.5]}, "energy_stored_in_each_field_J_per_cm3": {"r²SCAN+rVV10": [5.12, 5.79], "PBEsol": [5.18, 5.76], "LDA": [4.84, 4.74]}}, "soft_mode_along_a_b_c_per_cm": {"r²SCAN+rVV10": [91, 65, 68], "PBEsol": [68, 68, 72], "LDA": [100, 92, 83]}, "its_share_of_the_ions'_permittivity": {"r²SCAN+rVV10": [0.68, 0.11, 0.36], "PBEsol": [0.48, 0.17, 0.28], "LDA": [0.47, 0.1, 0.12]}, "the_cell's_lowest_and_highest_optical_vibration_per_cm": {"PBEsol": [57, 805]}, "gap_eV": {"r²SCAN+rVV10": 2.33, "PBEsol": 1.98, "LDA": 1.9, "HSE06": 3.33, "dielectric-dependent hybrid": 3.25}, "dielectric-dependent_hybrid's_share_of_exact_exchange": 0.151, "space_group": {"r²SCAN+rVV10": "Pm, with a polar distortion", "PBEsol": "Pm, with a polar distortion", "LDA": "Pm, with a polar distortion"}, "a_b_c_A": {"r²SCAN+rVV10": [3.82, 3.837, 3.819], "PBEsol": [3.817, 3.836, 3.814], "LDA": [3.785, 3.792, 3.779]}, "angles_deg": {"r²SCAN+rVV10": [90.0, 90.0, 91.0], "PBEsol": [90.0, 90.0, 91.1], "LDA": [90.0, 90.0, 91.1]}, "volume_per_formula_unit_A3": {"r²SCAN+rVV10": 55.98, "PBEsol": 55.83, "LDA": 54.23}, "mean_polar_shift_of_Ti_along_a_b_c_A": {"r²SCAN+rVV10": [0.021, -0.091, 0.0], "PBEsol": [0.02, -0.093, 0.0], "LDA": [0.008, -0.062, 0.0]}, "polarisation_of_the_ions'_shifts_by_formal_charges_uC_per_cm2": {"r²SCAN+rVV10": 18.1, "PBEsol": 18.2, "LDA": 13.1}, "mean_angle_at_the_anions_that_join_octahedra_deg": {"r²SCAN+rVV10": 154.3, "PBEsol": 154.1, "LDA": 153.8}, "what_explains_them_in_r²SCAN+rVV10": {"by_element": {"Bi": {"mean_bond_A": 2.467, "shortest_bond_A": 2.336, "coordination": 8.0, "largest_shift_A": 0.33, "mean_PBEsol_born_charge_along_a_b_c_e": [4.43, 5.38, 4.52]}, "Ca": {"mean_bond_A": 2.471, "shortest_bond_A": 2.303, "coordination": 7.7, "largest_shift_A": 0.33, "mean_PBEsol_born_charge_along_a_b_c_e": [2.55, 2.52, 2.53]}, "Ti": {"mean_bond_A": 1.946, "shortest_bond_A": 1.824, "coordination": 5.7, "largest_shift_A": 0.16, "mean_PBEsol_born_charge_along_a_b_c_e": [6.6, 6.55, 6.87]}, "O": {"largest_shift_A": 0.48, "mean_PBEsol_born_charge_along_a_b_c_e": [-3.1, -3.16, -3.19]}}, "framework's_bonds": {"ideal": 48, "lost": 0, "new": 0}, "valence_edge": {"over_the_mean_potential_at_the_oxygen_cores_eV": 122.56, "elements'_shares": {"O": 0.81, "Bi": 0.16}}, "conduction_edge": {"over_the_mean_potential_at_the_oxygen_cores_eV": 124.89, "elements'_shares": {"Ti": 0.95}}}, "changes": {"from": "perovskite CaTiO₃, stress-free", "1000 over the mean static permittivity": {"r²SCAN+rVV10": 3.8, "PBEsol": 4.8, "LDA": 2.2, "methods_agree_on_the_sign": "yes", "note": "In PBEsol this change is only an estimate, since a direction in the cell that it's compared with is too flat to resolve. With a force constant of 0.02 eV/Å² there, 1000 over that cell's permittivity is 0.2, but it could be from 0 to 0.9."}, "the permittivity between fields of ±1 MV/cm along the most polarisable axis": {"r²SCAN+rVV10": -48.0, "PBEsol": -54.0, "LDA": -28.0, "methods_agree_on_the_sign": "yes"}, "the gap, in eV": {"r²SCAN+rVV10": -0.51, "PBEsol": -0.45, "LDA": -0.52, "HSE06": -0.64, "dielectric-dependent hybrid": -0.61, "methods_agree_on_the_sign": "yes"}}, "r²SCAN+rVV10_structure": {"cell_A": [[7.641, -0.065, 0.0], [-0.066, 7.673, 0.0], [0.0, 0.0, 7.639]], "fractional_positions": {"Bi": "0.0257 0.9803 0.0000; 0.0194 0.4681 0.0000", "Ca": "0.9706 0.0158 0.5000; 0.9851 0.5114 0.5000; 0.5206 0.9681 0.0000; 0.5260 0.4825 0.0000; 0.4795 0.5169 0.5000", "Ti": "0.2618 0.2409 0.2579; 0.2618 0.2409 0.7421; 0.2556 0.7486 0.2606; 0.2556 0.7486 0.7394; 0.7380 0.2368 0.2555; 0.7380 0.2368 0.7445; 0.7493 0.7453 0.2547; 0.7493 0.7453 0.7453", "O": "0.2748 0.3052 0.0000; 0.9983 0.2186 0.2089; 0.2818 0.0057 0.1963; 0.2092 0.2157 0.5000; 0.9983 0.2186 0.7911; 0.2818 0.0057 0.8037; 0.2004 0.7241 0.0000; 0.0007 0.7974 0.2877; 0.2094 0.5064 0.2888; 0.2927 0.7782 0.5000; 0.0007 0.7974 0.7123; 0.2094 0.5064 0.7112; 0.6986 0.2246 0.0000; 0.4979 0.3059 0.2811; 0.7168 0.0007 0.2778; 0.7932 0.2766 0.5000; 0.4979 0.3059 0.7189; 0.7168 0.0007 0.7222; 0.7780 0.7888 0.0000; 0.4993 0.7124 0.2096; 0.7907 0.5035 0.2150; 0.7274 0.6995 0.5000; 0.4993 0.7124 0.7904; 0.7907 0.5035 0.7850"}}, "notes_on_the_results": {"doubts": ["In r²SCAN+rVV10, PBEsol and the LDA the cell is polar, so its permittivity may be a frozen ferroelectric's, and far from that at room temperature."]}, "run_times": ["a search with the learned potential PET-MAD (39 atoms): 359 s on 16 vCPUs (AMD EPYC).", "a search with the learned potential PET-MAD (39 atoms): 281 s on 32 vCPUs (Intel Xeon).", "PBEsol relaxation in VASP, 7 runs (39 atoms): 284 to 725 s each on 32 vCPUs (AMD EPYC, Intel Xeon).", "PBEsol forces on displaced atoms in VASP, 8 runs (39 atoms): 1,009 to 2,165 s each on 32 vCPUs (AMD EPYC, Intel Xeon).", "r²SCAN+rVV10 relaxation in VASP (39 atoms): 1,221 s on 32 vCPUs (AMD EPYC).", "PBEsol permittivity and Born charges by perturbation theory in VASP, 2 runs (39 atoms): 1,181 to 2,711 s each on 32 vCPUs (AMD EPYC).", "r²SCAN+rVV10 forces on displaced atoms in VASP, 5 runs (39 atoms): 1,067 to 1,403 s each on 32 vCPUs (AMD EPYC).", "r²SCAN+rVV10 relaxation under constant forces in VASP, 4 runs (39 atoms): 943 to 1,463 s each on 32 vCPUs (AMD EPYC, Intel Xeon).", "r²SCAN+rVV10 levels on a fine mesh in VASP (39 atoms): 1,402 s on 32 vCPUs (Intel Xeon).", "PBEsol relaxation under constant forces in VASP, 2 runs (39 atoms): 521 to 872 s each on 32 vCPUs (AMD EPYC).", "PBEsol levels on a fine mesh in VASP, 2 runs (39 atoms): 515 to 702 s each on 32 vCPUs (AMD EPYC).", "LDA relaxation in VASP (39 atoms): 547 s on 32 vCPUs (AMD EPYC).", "LDA forces on displaced atoms in VASP, 4 runs (39 atoms): 153 to 1,092 s each on 32 vCPUs (AMD EPYC, Intel Xeon).", "LDA permittivity and Born charges by perturbation theory in VASP (39 atoms): 1,584 s on 32 vCPUs (AMD EPYC).", "LDA relaxation under constant forces in VASP, 2 runs (39 atoms): 257 to 512 s each on 32 vCPUs (AMD EPYC, Intel Xeon).", "LDA levels on a fine mesh in VASP (39 atoms): 346 s on 32 vCPUs (Intel Xeon).", "HSE06 single point in VASP (39 atoms): 849 s on 32 vCPUs (Intel Xeon).", "dielectric-dependent hybrid single point in VASP (39 atoms): 884 s on 32 vCPUs (Intel Xeon)."]}